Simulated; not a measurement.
{"formula": "Ag5TeO5", "space_group": "C2/m", "property": "plasma frequency and Fermi velocity", "method": {"name": "r²SCAN", "program": "The DFT code and BoltzTraP2 26.3.1", "known_error": "In our tests on 28 metals, its plasma frequencies missed the measured ones by 13% in the median and were mostly too high, most of all in the magnets Fe and FeSn, at 1.7 and 2.6 times the measured."}, "notes": ["BoltzTraP2 interpolated the bands from 914 irreducible k-points. The sums over the Fermi surface are at 300 K, without spin–orbit coupling. The plasma frequency is Drude's, unscreened. All electrons are taken to have one mean free path λ, which isn't calculated. Correlations that make electrons heavier are left out."], "values": {"plasma_frequency_eV": 1.86, "rms_fermi_velocity_1e5_m_per_s": 5.2, "resistivity_times_mean_free_path_1e-16_ohm_m2": 75.6, "lowest_plasma_frequency_eV": 0.73, "highest_plasma_frequency_eV": 2.97, "resistivity_times_mean_free_path_along_best_axis_1e-16_ohm_m2": 29.7, "resistivity_times_mean_free_path_along_worst_axis_1e-16_ohm_m2": 510}, "structure": {"cell": {"a": 12.64, "b": 3.85, "c": 6.871, "beta": 102.19}, "sites": [["Ag", "2a", 0, 0, 0], ["Ag", "4i", 0.3048, 0, 0.6872], ["Ag", "4i", 0.3176, 0, 0.1111], ["Te", "2c", 0, 0, 0.5], ["O", "2d", 0, 0.5, 0.5], ["O", "4i", 0.0918, 0, 0.3059], ["O", "4i", 0.1254, 0, 0.7138]], "relaxed_in": "r²SCAN", "starting_structure": "a calculated one from the Alexandria database"}, "ground_state": {"method": "r²SCAN", "program": "dft", "energy_above_hull_meV_per_atom": 62, "magnetic_order": "none"}, "notes_on_the_results": {"notes": ["The plasma frequency is 2.97 eV along b, 1.00 normal to the ab plane and 0.73 along a, with a root mean square of 1.86. On their own k-mesh, these sums have 0.072 states per eV and atom at the Fermi level.", "The resistivity times λ is 29.7 × 10⁻¹⁶ Ω m² along b, 246 at 4° from the normal to the ab plane and 510 at 4° from a, with a harmonic mean of 75.6."]}, "run_times": {"this_property": ["r²SCAN single point with band energies, 5 runs (11 atoms, 288 k-points): from 13 s (bands at 121 k-points) to 21 s (bands at 396 k-points) on 16 vCPUs (AMD EPYC), summing to 82 s.", "BoltzTraP2, band interpolation and Boltzmann transport, 3 runs (11 atoms, 2 bands): from 2 s (121 irreducible k-points) to 4 s (914 irreducible k-points) on 4 vCPUs (Intel Xeon), summing to 8 s.", "Together these used 22 vCPU-minutes."]}}